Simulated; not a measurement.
{"material": "amorphous Ti₀.₉Sc₀.₁O₁.₉₅ on GaAs", "family": "amorphous insulators on silicon, germanium and other cubic channels", "design": {"channel": "GaAs", "host": "Ti", "guest": "Sc", "share": 0.1, "nitrogen": 0}, "what": "one cell of amorphous Ti₀.₉Sc₀.₁O₁.₉₅", "formula": "Sc4Ti32O70", "method": "Quenched from the melt with the learned potential PET-MAD, which also gave the vibrations, and relaxed with its cell in r²SCAN (our DFT code). The gap with vibrations is from one snapshot, so its difference from the gap at rest is noisy. A gap is at Γ. It passes over one filled level for every 20 anions, and up to as many empty ones that are spread over fewer than ten atoms. Our DFT code is version 0.2.0, and VASP is version 6.6.1, in our patched build r10. PET-MAD gives forces in two ways, as the gradient of its energy and by a quicker direct prediction, which needn't agree with it. This cell was quenched with the gradient, and the glasses in the method's own check against measurements with the direct forces. The optical permittivity is from r²SCAN in VASP.", "check_against_measurements": {"summary": "This method failed its check, against internal photoemission from one group on 12 channels and photoemission from seven groups on silicon. Between channels, a change in the insulator's conduction edge over the channel's valence edge was 0.68 eV off (root mean square), where 0.5 was allowed and predicting no change gives 0.70. A change of insulator was 0.69 eV off for electrons, against 0.64, and 0.87 for holes, against 0.92. Without silica, both were about twice as far off as predicting no change. Against internal photoemission, the conduction edges of insulators other than silica lay 0.5 eV too low on silicon, on average, and 0.5 eV too high on germanium. Barriers for holes were 0.7 eV too high on average, and Al₂O₃'s and HfO₂'s on silicon 0.9 to 2.3 eV too high. Nine of the alloy channels weren't compared, SiGe among them. The channel's gap, which the barrier for electrons subtracts, is unchecked, as are the density, the permittivity and the bonds.", "properties": {}}, "caveats": ["By our own rule, a cell is partly crystallised if its cations' strongest Bragg peak is over half a perfect crystal's. Glassy ones have 0.15 to 0.4 of it, and some lie between.", "The hybrid's gaps of these glasses can miss those of real films by about 2 eV either way. Silica's is 9.9 eV against a measured 8.9 (Afanas'ev and Stesmans, 2000)."], "quench_ps": 14.7, "partly_crystallised": false, "density_g_cm3": 3.361, "optical_permittivity_zz": 4.636, "gap_ev": {"r2scan": 3.325, "hse06": 4.53, "dielectric_dependent_pbe0": 4.966, "dielectric_dependent_pbe0_with_vibrations": 4.701}, "cations": {"Sc": {"anions_around": 5.75, "median_bond_angstrom": 2.118}, "Ti": {"anions_around": 5.25, "median_bond_angstrom": 1.91}}, "largest_force_left_ev_angstrom": 0.049, "structure_from_learned_potential": {"lattice_angstrom": [[11.239, 0.0, 0.0], [0.0, 11.239, 0.0], [0.0, 0.0, 11.239]], "sites_fractional": [["Ti", 0.9432, 0.6142, 0.4371], ["O", 0.7334, 0.7857, 0.7431], ["O", 0.8273, 0.705, 0.5192], ["Ti", 0.0418, 0.6233, 0.766], ["O", 0.088, 0.2278, 0.1572], ["O", 0.5529, 0.0666, 0.0718], ["O", 0.2247, 0.4129, 0.0792], ["Ti", 0.1782, 0.3722, 0.725], ["O", 0.4445, 0.472, 0.1832], ["O", 0.4542, 0.1219, 0.5215], ["O", 0.957, 0.0037, 0.0413], ["O", 0.1511, 0.7237, 0.6718], ["O", 0.8319, 0.7973, 0.9926], ["O", 0.0684, 0.7103, 0.3976], ["Ti", 0.5482, 0.0494, 0.8864], ["Sc", 0.8651, 0.3362, 0.623], ["Ti", 0.4565, 0.7891, 0.9734], ["O", 0.1399, 0.1772, 0.8847], ["Ti", 0.4938, 0.7678, 0.5162], ["Ti", 0.2986, 0.7953, 0.6991], ["O", 0.8746, 0.594, 0.7612], ["Ti", 0.4602, 0.3144, 0.8285], ["Ti", 0.4204, 0.0462, 0.6587], ["O", 0.0418, 0.314, 0.6308], ["O", 0.6203, 0.2499, 0.3431], ["O", 0.464, 0.7722, 0.363], ["O", 0.3984, 0.97, 0.9445], ["Ti", 0.3996, 0.023, 0.1165], ["O", 0.6379, 0.8432, 0.507], ["O", 0.2892, 0.6561, 0.1271], ["O", 0.7289, 0.0406, 0.8888], ["O", 0.3545, 0.6843, 0.5821], ["Ti", 0.8163, 0.4697, 0.1793], ["Ti", 0.7548, 0.8747, 0.8741], ["O", 0.5087, 0.3808, 0.6931], ["Ti", 0.7682, 0.1953, 0.3467], ["O", 0.7427, 0.4768, 0.5855], ["O", 0.686, 0.8621, 0.1818], ["O", 0.1499, 0.4599, 0.2956], ["Ti", 0.7602, 0.653, 0.6565], ["Sc", 0.2028, 0.6123, 0.5105], ["O", 0.868, 0.2576, 0.9664], ["Sc", 0.9174, 0.1609, 0.1047], ["Ti", 0.3893, 0.1294, 0.3722], ["Ti", 0.139, 0.1247, 0.2893], ["Ti", 0.0524, 0.8417, 0.2864], ["O", 0.5095, 0.4143, 0.9476], ["Ti", 0.2176, 0.2768, 0.9949], ["O", 0.2315, 0.1082, 0.4345], ["O", 0.8259, 0.2386, 0.4855], ["Ti", 0.011, 0.8745, 0.9706], ["Ti", 0.5236, 0.3786, 0.3044], ["Ti", 0.7767, 0.8881, 0.4483], ["O", 0.2951, 0.35, 0.8562], ["Ti", 0.933, 0.021, 0.6874], ["O", 0.2315, 0.4827, 0.6352], ["O", 0.0435, 0.7116, 0.8907], ["O", 0.7249, 0.0258, 0.372], ["O", 0.4874, 0.0301, 0.2776], ["O", 0.9555, 0.4423, 0.0995], ["O", 0.5864, 0.6382, 0.6183], ["O", 0.8503, 0.1592, 0.7145], ["O", 0.4086, 0.8888, 0.5912], ["O", 0.3684, 0.7522, 0.8373], ["O", 0.3901, 0.2806, 0.3211], ["O", 0.4065, 0.1456, 0.8035], ["O", 0.0178, 0.5529, 0.558], ["O", 0.008, 0.7949, 0.1386], ["O", 0.0693, 0.2513, 0.3849], ["Ti", 0.2816, 0.5137, 0.1959], ["O", 0.2966, 0.6149, 0.3466], ["O", 0.7929, 0.6339, 0.1994], ["O", 0.7447, 0.4948, 0.0145], ["O", 0.0709, 0.0646, 0.6233], ["O", 0.5256, 0.47, 0.4353], ["O", 0.2738, 0.9703, 0.7335], ["O", 0.5321, 0.6549, 0.024], ["O", 0.5923, 0.8674, 0.9253], ["O", 0.0634, 0.4657, 0.8255], ["O", 0.2151, 0.8516, 0.2913], ["O", 0.4082, 0.8544, 0.1273], ["O", 0.9274, 0.9218, 0.8185], ["O", 0.0311, 0.0095, 0.2937], ["O", 0.1623, 0.9326, 0.946], ["Ti", 0.8266, 0.7802, 0.1626], ["Ti", 0.3348, 0.7517, 0.2591], ["O", 0.2833, 0.08, 0.225], ["O", 0.8628, 0.2924, 0.2418], ["O", 0.9148, 0.4878, 0.3313], ["O", 0.6, 0.2169, 0.8726], ["Ti", 0.7664, 0.21, 0.8504], ["O", 0.6527, 0.4269, 0.2004], ["Ti", 0.031, 0.3663, 0.2638], ["Ti", 0.6436, 0.0115, 0.2114], ["Ti", 0.2501, 0.0498, 0.8799], ["Sc", 0.8889, 0.4439, 0.9187], ["O", 0.3185, 0.157, 0.0224], ["O", 0.2509, 0.2391, 0.6395], ["O", 0.558, 0.0038, 0.7293], ["O", 0.7631, 0.11, 0.1754], ["Ti", 0.1315, 0.1947, 0.5489], ["O", 0.7897, 0.3616, 0.7876], ["O", 0.8643, 0.9468, 0.5655], ["Ti", 0.5773, 0.5025, 0.0588], ["Ti", 0.5819, 0.4797, 0.5842], ["O", 0.8776, 0.8258, 0.3231]]}, "structure_after_r2scan": {"lattice_angstrom": [[11.338, 0.24, 0.062], [0.24, 11.123, 0.099], [0.062, 0.099, 11.098]], "sites_fractional": [["Ti", 0.9495, 0.6181, 0.4263], ["O", 0.742, 0.7822, 0.7366], ["O", 0.8263, 0.7015, 0.5101], ["Ti", 0.0559, 0.606, 0.7618], ["O", 0.0917, 0.2247, 0.1491], ["O", 0.5528, 0.0656, 0.0637], ["O", 0.221, 0.4119, 0.0918], ["Ti", 0.1713, 0.3623, 0.74], ["O", 0.442, 0.4759, 0.1898], ["O", 0.4573, 0.1262, 0.5204], ["O", 0.9424, 0.9889, 0.0358], ["O", 0.1509, 0.7363, 0.6608], ["O", 0.841, 0.7791, 0.9854], ["O", 0.0732, 0.7157, 0.3939], ["Ti", 0.5508, 0.0462, 0.8797], ["Sc", 0.8613, 0.329, 0.6269], ["Ti", 0.4561, 0.7911, 0.9672], ["O", 0.1428, 0.1904, 0.8748], ["Ti", 0.4937, 0.7673, 0.5134], ["Ti", 0.2965, 0.7976, 0.6927], ["O", 0.8869, 0.5841, 0.7552], ["Ti", 0.4583, 0.3151, 0.8373], ["Ti", 0.4194, 0.0466, 0.6562], ["O", 0.0376, 0.3163, 0.6348], ["O", 0.6169, 0.2538, 0.3529], ["O", 0.4631, 0.766, 0.3583], ["O", 0.3997, 0.9701, 0.9412], ["Ti", 0.4025, 0.023, 0.1154], ["O", 0.6341, 0.8437, 0.4966], ["O", 0.282, 0.6591, 0.1296], ["O", 0.7293, 0.0313, 0.8818], ["O", 0.3584, 0.6797, 0.5834], ["Ti", 0.8109, 0.4688, 0.1849], ["Ti", 0.7572, 0.8647, 0.8717], ["O", 0.5021, 0.3937, 0.7041], ["Ti", 0.767, 0.1976, 0.3477], ["O", 0.7398, 0.4741, 0.5904], ["O", 0.6955, 0.8692, 0.1724], ["O", 0.1422, 0.4697, 0.3041], ["Ti", 0.7686, 0.6455, 0.6532], ["Sc", 0.2009, 0.619, 0.5164], ["O", 0.8724, 0.2477, 0.9716], ["Sc", 0.9241, 0.1461, 0.1139], ["Ti", 0.3895, 0.1349, 0.3724], ["Ti", 0.1414, 0.1241, 0.2895], ["Ti", 0.0524, 0.8461, 0.2794], ["O", 0.5102, 0.4019, 0.9635], ["Ti", 0.2087, 0.2796, 0.002], ["O", 0.2348, 0.1062, 0.4364], ["O", 0.828, 0.2331, 0.4866], ["Ti", 0.0165, 0.8666, 0.9612], ["Ti", 0.5189, 0.3857, 0.3175], ["Ti", 0.7751, 0.8857, 0.4454], ["O", 0.2951, 0.3537, 0.8639], ["Ti", 0.9352, 0.0154, 0.6803], ["O", 0.1999, 0.5054, 0.6758], ["O", 0.0596, 0.7006, 0.8827], ["O", 0.7274, 0.0283, 0.368], ["O", 0.4916, 0.0352, 0.2749], ["O", 0.9568, 0.442, 0.1015], ["O", 0.5908, 0.6456, 0.6258], ["O", 0.8538, 0.1557, 0.7184], ["O", 0.4007, 0.8906, 0.58], ["O", 0.3682, 0.7555, 0.8339], ["O", 0.3852, 0.2908, 0.3294], ["O", 0.4089, 0.1477, 0.8005], ["O", 0.0215, 0.5583, 0.5515], ["O", 0.016, 0.7872, 0.1347], ["O", 0.0738, 0.2531, 0.3811], ["Ti", 0.2771, 0.5172, 0.2048], ["O", 0.2955, 0.6151, 0.3508], ["O", 0.7963, 0.6361, 0.2043], ["O", 0.742, 0.4891, 0.0235], ["O", 0.069, 0.0658, 0.6142], ["O", 0.5175, 0.4805, 0.4473], ["O", 0.2745, 0.9775, 0.7309], ["O", 0.5268, 0.6502, 0.0237], ["O", 0.5959, 0.8596, 0.9229], ["O", 0.0564, 0.446, 0.8445], ["O", 0.2138, 0.8605, 0.2909], ["O", 0.4081, 0.8536, 0.1267], ["O", 0.9341, 0.9127, 0.8115], ["O", 0.0249, 0.0201, 0.274], ["O", 0.159, 0.9389, 0.9441], ["Ti", 0.834, 0.7794, 0.1564], ["Ti", 0.3325, 0.7537, 0.2587], ["O", 0.2885, 0.0857, 0.2255], ["O", 0.8671, 0.2913, 0.2437], ["O", 0.9154, 0.4849, 0.3319], ["O", 0.6015, 0.2112, 0.8653], ["Ti", 0.7691, 0.2039, 0.8574], ["O", 0.6513, 0.438, 0.2181], ["Ti", 0.034, 0.3761, 0.2504], ["Ti", 0.646, 0.019, 0.2048], ["Ti", 0.2505, 0.0535, 0.8774], ["Sc", 0.8875, 0.4347, 0.922], ["O", 0.3136, 0.1563, 0.0204], ["O", 0.2492, 0.2488, 0.6344], ["O", 0.5544, 0.9917, 0.7238], ["O", 0.7576, 0.123, 0.1703], ["Ti", 0.1294, 0.2008, 0.5459], ["O", 0.7849, 0.3577, 0.7945], ["O", 0.8615, 0.9439, 0.5622], ["Ti", 0.5738, 0.4993, 0.0671], ["Ti", 0.5794, 0.4876, 0.5946], ["O", 0.8828, 0.8299, 0.3175]]}, "run_times": ["r²SCAN and HSE06 on the channel's crystal in our DFT code (8 atoms): 46 s on 16 vCPUs (Intel Xeon).", "melt and quench of the insulator on the channel with PET-MAD, 10 runs (230 atoms): 1,142 to 4,284 s each on 16 vCPUs (AMD EPYC).", "r²SCAN relaxation of the stack in our DFT code, 10 runs (230 atoms): 232 to 884 s each on 16 vCPUs (AMD EPYC, Intel Xeon).", "melt, quench and vibrations of the glass with PET-MAD, on its energy's gradient, 6 runs (106 atoms): 3,785 to 3,989 s each on 4 vCPUs (AMD EPYC).", "r²SCAN relaxation of the glass in our DFT code, 6 runs (106 atoms): 157 to 917 s each on 16 vCPUs (AMD EPYC, Intel Xeon).", "levels of the glass in our DFT code, once with HSE06 and twice with dielectric-dependent PBE0, 6 runs (106 atoms): 268 to 999 s each on 16 vCPUs (AMD EPYC, Intel Xeon)."]}